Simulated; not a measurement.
{"formula": "Li3Co2H9", "space_group": "P6_3/mmc", "property": "relaxed structure and formation energy", "method": {"name": "r²SCAN", "program": "dft", "known_error": "On compounds other than oxides and halides in our tests, it missed measured formation enthalpies by 0.06 eV per atom and volumes by 1.6% on average. Its competing phases and elements may have used any of our builds. Put on one zero, their energies agreed within 0.13 meV per atom in nine of ten, but about one magnetic run in fifty ended in another state."}, "notes": ["A learned potential took the relaxation's first steps, and DFT finished it. No distortion of lower symmetry was looked for, except any that an order of spins or orbitals brings, so the crystal may be unstable against one.", "The hull is built from a list of measured and predicted phases of these elements, in the same method. Most of those were relaxed by a learned potential and then loosely by DFT, which in a few left the potential's cell as it was.", "In our tests the cohesive energies of 22 transition metals missed by 0.4 eV per atom on average, and a compound carries its elements' errors in proportion.", "The formation energy leaves out zero-point energy, which matters with so much hydrogen.", "A label such as Li1 counts that element's sites, in the structure's order.", "The formation energy is relative to bcc Li, ferromagnetic fcc Co (lower in r²SCAN than its usual form) and H₂ molecules.", "Our list of phases has no other structure of this formula, so none was compared.", "The gap in r²SCAN is typically 20 to 30% too narrow, by our tests.", "r²SCAN puts the magnetic metals Cr, Fe and Co too low in energy beside many of their compounds, so this crystal's energy above the hull may be too high."], "structure": {"cell": {"a": 4.469, "c": 11.908}, "sites": [["Li", "2b", 0, 0, 0.25], ["Li", "4f", "1/3", "2/3", 0.0668], ["Co", "4f", "1/3", "2/3", 0.6588], ["H", "6h", 0.5051, 0.0102, 0.25], ["H", "12k", 0.1835, 0.367, 0.5818]], "relaxed_in": "r²SCAN", "before_relaxation": {"source": "a calculated one from the Alexandria database", "space_group": "P6_3/mmc", "cell": {"a": 4.415, "c": 11.861}, "sites": [["Li", "2b", 0, 0, 0.25], ["Li", "4f", "1/3", "2/3", 0.0706], ["Co", "4f", "1/3", "2/3", 0.6581], ["H", "6h", 0.5018, 0.0036, 0.25], ["H", "12k", 0.1824, 0.3648, 0.5782]]}}, "values": {"formation_energy_eV_per_atom": -0.22, "energy_above_hull_meV_per_atom": 58, "cohesive_energy_eV_per_atom": 2.73, "band_gap_eV": 1.43, "gap_is_direct": false, "least_direct_gap_eV": 1.47, "density_g_per_cm3": 2.38, "volume_Å3_per_atom": 7.36, "magnetic_order": "none", "dimensions_of_bonding": 3, "is_polar": false, "nearest_neighbours_Å": {"Co–H": 1.48, "Li–H": 2.12}, "neighbours": {"Li1": "12 H (6 at 2.23 and 6 at 2.46 Å) [LiH₁₂ anticuboctahedron]", "Li2": "9 H (3 at 2.12 and 6 at 2.25 Å)", "Co": "6 H (3 at 1.48 and 3 at 1.66 Å) [CoH₆ octahedron, uneven bonds, angles 82 to 96°]", "H1": "2 Co at 1.66 Å (82° apart) and 2 Li at 2.23 Å", "H2": "1 Co at 1.48 Å and 4 Li (1 at 2.12, 2 at 2.25 and 1 at 2.46 Å)"}, "shortest_distances_of_other_pairs_Å": {"Co–Co": 2.17, "Li–Co": 2.69, "Li–Li": 3.03}, "lowest_mixture_of_other_formulas": [{"formula": "Li3CoH6", "space_group": "P-31c", "share_of_atoms": 0.714, "formation_energy_eV_per_atom": -0.389, "structure_is_from": "our own calculations"}, {"formula": "H2", "share_of_atoms": 0.214}, {"formula": "Co", "share_of_atoms": 0.071}], "energy_above_that_mixture_meV_per_atom": 58}, "notes_on_the_results": {"notes": ["Through its 12 H, Li1 shares faces with 6 Co, edges with 6 Li, and corners with 12 Li. Through its 9 H, Li2 shares faces with 3 Li and 1 Co, edges with 3 Li and 3 Co, and corners with 9 Li. Through its 6 H, Co shares faces with 4 Li and 1 Co, and edges with 3 Li.", "No moments survive from a start with parallel spins.", "The band gap is indirect, from M to K. The least direct gap lies at a point near k = (0.33, 0.3, 0). Here k is in the reciprocal axes of the conventional cell."]}, "run_times": {"relaxation_and_ground_state": ["The learned potential PET-OMat, first guess at the structure, which DFT may not use (28 atoms): 13 s on 4 vCPUs (AMD EPYC).", "r²SCAN single point, 2 runs (28 atoms): 9 s (50 k-points, spin-polarised) and 14 s (324 k-points) on 4 vCPUs (Intel Xeon).", "r²SCAN relaxation (28 atoms, 50 k-points, 7 steps): 11 s on 4 vCPUs (Intel Xeon).", "r²SCAN single point with band energies (28 atoms, 50 k-points, bands at 47 k-points): 8 s on 16 vCPUs (Intel Xeon).", "r²SCAN single point with band energies, 2 runs (28 atoms, 50 k-points): 11 s (bands at 27 k-points) and 11 s (bands at 24 k-points) on 4 vCPUs (Intel Xeon).", "Together these used 6.7 vCPU-minutes."]}}